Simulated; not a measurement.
{"material": "amorphous Ge₈In₅Te₆₉Se₁₈", "family": "selector and phase-change alloys", "design": {"base": "Te", "second": "Ge", "second_percent": 8, "third": "Se", "third_percent": 18, "fourth": "In", "fourth_percent": 5}, "nominal_atomic_percent": {"Ge": 8.0, "In": 5.0, "Se": 18.0, "Te": 69.0}, "method": "One cell of this glass. A learned potential (a NEP) made a melt of about 100 atoms at 1400 K. The DFT code then cooled it on r²SCAN+rVV10's own forces, from 1200 to 300 K at 14 K/ps under 0.3 GPa, at Γ, with large-core PAW datasets, a cutoff of 300 eV, a smearing of 0.15 eV, steps of 10 fs and a loose convergence of the electrons. It then relaxed the atoms and the volume at 0 K, with its usual datasets. One cell's values scatter about the glass's. The load was chosen to bring six trial glasses near their measured densities when a learned potential cooled them. So fast a quench leaves more disorder than a real glass has, and the composition may really crystallise or unmix. The DFT code calculated the cells in r²SCAN+rVV10 at Γ, without spin. A cell counts as relaxed if no force is over 0.15 eV/Å. A learned potential proposes how the ions follow a strain or a field, and directions in which it slides are pinned. That can leave one cell's modulus a fifth too high. The moduli are Voigt's averages, an upper bound. Neighbours are counted within 0.4 Å of the sum of their covalent radii but not across four-membered rings, and their means are over the atoms. The mean bond length averages each kind of bond's median. The formation energy is from the elements' crystals, in the same build and at the same cutoff but on their own k-meshes, with no correction. The electrons' responses are plain r²SCAN's. ε∞ and the Born charges are by perturbation theory, on a shifted 2×2×2 mesh. The spectrum is the DFT code's, of independent electrons on a 2×2×2 mesh, with the empty bands raised by HSE06's shift. Tauc's line is fitted where α is 100,000 to 400,000 per cm. The index is at 1550 nm, from that spectrum alone. The index leaves out the defects' absorption, below the Tauc gap or under 0.25 eV in r²SCAN. From that cut up to the foot of the range of Tauc's fit, or to 0.2 eV above the cut if that is higher, ε₂ is capped by a curve of Tauc's form, (1 − cut/E)², which is scaled to meet the spectrum there, so that ε₂ falls to zero with no step. That shape is a choice. The cut, and the share of ε₂ that the cap keeps, are the whole glass's. A nearly gapless cell's index can be a fifth from the others'. In plain r²SCAN this cell's gap is 0.75 eV at Γ, but 0.56 eV on the spectrum's mesh, so a gap at Γ overstates its band gap.", "check_against_measurements": "None of these values has been checked against measurements.", "atoms_in_the_cell": {"Ge": 8, "In": 6, "Se": 18, "Te": 70}, "density_g_per_cm3": 5.432, "youngs_modulus_gpa": null, "mean_coordination": 2.529, "mean_bond_length_angstrom": 2.728, "formation_energy_ev_per_atom": -0.001, "static_dielectric_constant": 24.336, "refractive_index": 4.013, "tauc_gap_ev": 0.808, "bulk_modulus_gpa": null, "shear_modulus_gpa": null, "electronic_dielectric_constant": 14.528, "hse06_gap_between_levels_at_gamma_ev": 1.043, "failures": [], "structure_relaxed_by_dft": {"cubic_cell_side_angstrom": 15.26, "positions_angstrom": {"Ge": [[10.255, 2.337, 12.445], [8.923, 9.586, 6.755], [11.996, 12.173, 14.881], [12.516, 13.35, 11.477], [4.598, 2.347, 12.978], [6.1, 10.208, 5.002], [10.147, 6.064, 13.4], [3.505, 4.823, 6.941]], "In": [[2.875, 11.959, 5.804], [5.394, 5.983, 10.987], [1.163, 8.648, 11.129], [12.647, 13.437, 7.601], [4.564, 13.415, 9.773], [0.685, 13.002, 9.224]], "Se": [[13.406, 1.014, 2.716], [11.363, 6.635, 8.328], [5.051, 6.777, 6.768], [13.622, 14.631, 9.833], [12.53, 2.01, 13.096], [9.656, 4.497, 11.652], [3.825, 9.927, 4.52], [0.304, 12.066, 5.439], [14.866, 1.92, 7.815], [8.343, 7.545, 14.073], [7.938, 4.593, 3.542], [8.868, 1.65, 14.255], [0.166, 14.082, 6.688], [6.638, 9.883, 7.289], [12.201, 0.028, 5.824], [13.131, 10.155, 0.352], [10.562, 11.292, 13.236], [10.177, 10.181, 8.686]], "Te": [[9.826, 11.387, 4.975], [10.656, 13.279, 1.613], [6.585, 2.025, 8.297], [9.676, 0.968, 10.348], [14.128, 4.46, 0.617], [9.923, 0.738, 6.648], [13.742, 13.756, 13.752], [15.166, 5.755, 7.792], [13.576, 4.367, 13.143], [13.034, 10.142, 2.887], [6.594, 12.185, 11.18], [7.089, 12.625, 4.556], [4.249, 13.351, 2.376], [2.669, 5.981, 13.635], [1.189, 1.952, 4.529], [5.689, 10.152, 1.405], [2.272, 15.136, 13.268], [0.119, 7.297, 13.368], [10.616, 4.988, 0.466], [6.437, 14.572, 7.984], [7.807, 5.337, 1.098], [0.712, 7.818, 2.018], [10.337, 9.367, 2.997], [9.849, 12.67, 8.048], [2.257, 1.865, 7.078], [7.325, 15.199, 13.002], [3.047, 11.378, 8.515], [1.981, 2.671, 13.572], [11.594, 7.948, 12.303], [1.016, 8.248, 4.704], [4.214, 8.051, 14.97], [4.499, 14.168, 5.043], [8.185, 8.881, 11.854], [15.143, 1.91, 1.039], [10.905, 4.2, 7.718], [5.629, 4.849, 13.505], [7.741, 7.012, 9.757], [2.191, 5.262, 1.812], [12.841, 3.842, 5.754], [0.291, 12.391, 1.251], [1.219, 4.728, 10.227], [14.939, 2.415, 10.286], [7.742, 11.179, 15.07], [7.102, 8.506, 3.228], [5.505, 9.987, 12.735], [2.158, 10.389, 0.2], [5.088, 2.74, 6.029], [3.891, 3.895, 9.616], [11.425, 0.584, 1.103], [4.943, 5.238, 2.797], [8.388, 0.467, 4.364], [2.001, 14.544, 1.324], [9.988, 13.73, 11.86], [12.461, 5.994, 4.088], [9.334, 2.402, 2.712], [12.888, 10.794, 10.726], [7.29, 5.649, 6.997], [5.584, 1.667, 0.206], [0.479, 11.324, 11.857], [13.043, 6.71, 10.296], [14.015, 10.951, 8.138], [1.109, 4.723, 4.415], [4.155, 2.593, 2.364], [4.064, 8.531, 10.719], [6.513, 13.851, 0.026], [2.442, 15.145, 10.422], [1.451, 8.024, 8.301], [9.109, 7.264, 5.514], [3.002, 11.869, 13.224], [13.668, 7.792, 5.788]]}}, "notes_on_the_results": {"why_null": "Values of youngs_modulus_gpa, bulk_modulus_gpa and shear_modulus_gpa that aren't known to be sound are left out."}, "run_times": ["melt and quench on a learned NEP in LAMMPS, and an anneal on PET-MAD-S 1.6, of which only 4 hot melts are used here, 6 runs (98 to 102 atoms): 788 to 1,038 s each on 4 vCPUs (AMD EPYC).", "r²SCAN+rVV10 dynamics in the DFT code, for one of a quench's four stages, 16 runs (98 to 102 atoms): 200 to 308 s each on one H100.", "r²SCAN+rVV10 relaxation, 4 runs (98 to 102 atoms): 548 to 971 s each on 8 vCPUs (Intel Xeon).", "r²SCAN optical spectrum and HSE06 levels in the DFT code, 4 runs (98 to 102 atoms): 146 to 488 s each on 16 vCPUs (AMD EPYC, Intel Xeon).", "r²SCAN+rVV10 elastic constants in the DFT code, with the ions' moves proposed by the learned potential PET-MAD-S 1.6, 4 runs (98 to 102 atoms): 340 to 855 s each on 16 vCPUs (AMD EPYC, Intel Xeon).", "r²SCAN response to a field in the DFT code, 3 runs (98 to 102 atoms): 29 to 33 s each on one H100.", "r²SCAN+rVV10 force constants in the DFT code, along moves proposed by the learned potential PET-MAD-S 1.6, 3 runs (98 to 102 atoms): 172 to 261 s each on 16 vCPUs (AMD EPYC)."]}